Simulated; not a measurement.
{"formula": "CuAl2S4", "space_group": "I-42m", "property": "plasma frequency and Fermi velocity", "method": {"name": "r²SCAN", "program": "The DFT code and BoltzTraP2 26.3.1", "known_error": "In our tests on 28 metals, its plasma frequencies missed the measured ones by 13% in the median and were mostly too high, most of all in the magnets Fe and FeSn, at 1.7 and 2.6 times the measured."}, "notes": ["BoltzTraP2 interpolated the bands from 153 irreducible k-points. The sums over the Fermi surface are at 300 K, without spin–orbit coupling. The plasma frequency is Drude's, unscreened. All electrons are taken to have one mean free path λ, which isn't calculated. Correlations that make electrons heavier are left out.", "These are the figures of the magnetic order that is given, and can change much with that order.", "The remaining notes are on the crystal's structure and ground state.", "r²SCAN can give a metal moments that are too large, or that the real one lacks, and can choose the wrong order."], "caution": "The crystal's structure or ground state is in some doubt; see the notes after the results.", "values": {"plasma_frequency_eV": 1.7, "rms_fermi_velocity_1e5_m_per_s": 2.3, "resistivity_times_mean_free_path_1e-16_ohm_m2": 42.2, "lowest_plasma_frequency_eV": 1.03, "highest_plasma_frequency_eV": 1.95, "resistivity_times_mean_free_path_along_best_axis_1e-16_ohm_m2": 33.6, "resistivity_times_mean_free_path_along_worst_axis_1e-16_ohm_m2": 86.4, "spin_polarisation_of_current_percent": -99}, "structure": {"cell": {"a": 5.079, "c": 11}, "sites": [["Cu", "2a", 0, 0, 0], ["Al", "4d", 0, 0.5, 0.25], ["S", "8i", 0.2448, 0.2448, 0.3749]], "relaxed_in": "r²SCAN", "starting_structure": "a calculated one from the Alexandria database"}, "ground_state": {"method": "r²SCAN", "program": "dft", "energy_above_hull_meV_per_atom": 75, "magnetic_order": "ferromagnetic", "kind_of_order_is_decided_in_this_method": false}, "notes_on_the_results": {"notes": ["The plasma frequency is 1.95 eV in the ab plane and 1.03 along c, with a root mean square of 1.70.", "The resistivity times λ is 33.6 × 10⁻¹⁶ Ω m² in the ab plane and 86.4 along c, with a harmonic mean of 42.2.", "The mean plasma frequency is 0.10 eV for the majority spin and 1.70 eV for the minority spin, which add in squares. In these sums the two spins have 0.01 and 0.42 states per eV and atom, with root-mean-square velocities of 1.03 and 2.32 × 10⁵ m/s. With one relaxation time, the current's spin polarisation is 99%, in favour of the minority spin.", "The remaining notes are on the crystal's structure and ground state.", "Another structure of this formula, one from OQMD in space group Fd-3m, lies 28 meV per atom below the crystal.", "The magnetic order is undecided, since the lowest states are too close to rank with confidence."]}, "run_times": {"this_property": ["r²SCAN single point with band energies, 3 runs (7 atoms, 600 k-points, spin-polarised): from 13 s (bands at 66 k-points) to 16 s (bands at 320 k-points) on 16 vCPUs (AMD EPYC), summing to 44 s.", "BoltzTraP2, band interpolation and Boltzmann transport, 2 runs (7 atoms, 6 bands): 4 s (66 irreducible k-points) and 4 s (153 irreducible k-points) on 4 vCPUs (AMD EPYC).", "Together these used 12 vCPU-minutes."]}}